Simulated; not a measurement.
{"material": "GaN with Sc on 50% of the cation sites, as a (0001) film at +1% biaxial strain", "series": ["GaN with n Sc on cation sites, in a cell of 48 formula units, as a film at +1% strain: the number n changes", "GaN with 24 Sc on cation sites, in a cell of 48 formula units, as a film: the strain changes"], "method": "Plane-wave PAW DFT in our DFT code, with static nuclei, in a neutral periodic cell of 48 formula units, Ga24Sc24N48. Structures were searched with the learned potential PET-MAD, which also proposed the steps, and relaxed on r²SCAN+rVV10's forces at the k-point (¼, ¼, ¼). Values in r²SCAN, PBEsol and LDA are each relaxed again in that functional, on its own lattice, and HSE06's are single points on the r²SCAN+rVV10 structures. Energies, gaps and charges are taken on four k-points that include Γ, after a search for lower electronic states, which also tries spin in the main method, and in the others if the gap is narrow. A gap is between the last filled and the first empty level there, a defect's included. The smooth cutoff is centred at 570 eV, or 510 eV in HSE06. The film is a bulk cell with no surfaces, whose plane is held at this strain from the same composition's stress-free wurtzite phase (positive is tensile). Its height is free. The cations are in one fixed quasi-random arrangement. Coordinations are Hoppe's effective ones, with their weighted bond lengths. The dopants' and vacancies' sites aren't searched again in the reversed state, so it can differ in energy. Uniform reversal is a climbing elastic band on which the columns of atoms along c are held in step. The atoms are otherwise free. A barrier is its top over the starting state. That top wasn't tested for a second unstable direction, so a lower way may lie beside it. The polarisation is half the charge that a reversal moves along c, by Berry phases. Those phases, and the images' and the reversed state's energies, are at (¼, ¼, ¼). The steepest slope is the field along c at which the band's own path would run downhill throughout. Nothing is relaxed in a field, so it only estimates the intrinsic coercive field. Real films switch by nuclei and moving walls, at lower fields. The free path holds no atoms, and its barrier depends on the cell's size. It was searched with PET-MAD, on which its way between the saddles rests. The other methods have only the saddle that is highest in the main one.", "known_errors": ["The checks against measurements give mean differences, for r²SCAN+rVV10 unless another method is named. Our marks were set beforehand. A value's is in brackets, and changes between compositions or stresses have to be within 50% of their size, with 80% going the right way.", "The polarisation, against the remanent one of AlScN, AlBN, AlYN, AlGdN, GaScN and ZnMgO films: 7% off on 15 values (mark 10%); the changes are 37% off; 6 of 6 go the right way. This met our marks.", "The steepest slope of a uniform reversal's energy against its polarisation, in stress-free cells, against alloy films' coercive fields: 4.0 times as large on 9 values (mark 50%). This missed our marks. In clamped AlScN it's 6 times. Films switch by nuclei and moving walls.", "That slope's relative changes, against those of coercive fields: the changes are 39% off; 12 of 14 go the right way. This met our marks.", "Barriers have no measured values. Other dopants weren't checked, nor the effects of vacancies.", "VASP's r²SCAN+rVV10 differs by 1% on 6 barriers (of 228 meV per formula unit on average).", "In undoped crystals, on 24 barriers (of 409 meV per formula unit on average), the differences from the RPA are 3% for r²SCAN+rVV10, 4% for r²SCAN, 8% for PBEsol, 4% for LDA and 2% for HSE06.", "The free path is searched twice, the second time harder, and the lower sound one is kept. ", "Our DFT code warns that the Berry phases' mesh is coarse, but 2×2×4 k-points changed 7 polarisations by 0.2% at most.", "Another quasi-random arrangement of the dopants changed 12 uniform barriers by 4% on average, and 19 meV per formula unit at most."], "starting_state": {"r²SCAN+rVV10": {"a_A": 3.417, "c_A": 5.005, "c_over_a": 1.465, "mean_u": 0.4086, "least_and_most_buckling_of_a_column_A": [0.34, 0.56], "volume_per_cation_site_A3": 25.3, "by_element": {"Ga": {"coordination": 4.0, "bond_A": 1.97, "bader_charge_e": 1.63}, "Sc": {"coordination": 4.0, "bond_A": 2.097, "bader_charge_e": 1.89}, "N": {"coordination": 3.9, "bond_A": 2.024, "bader_charge_e": -1.76}}, "mean_stress_in_the_plane_GPa": 1.7}, "gap_eV": {"r²SCAN+rVV10": 2.89, "HSE06": 3.66}}, "uniform_reversal": {"by the layered hexagonal structure": {"motion": "Each buckled layer flattens, and buckles the other way.", "barrier_meV_per_formula_unit": {"r²SCAN+rVV10": 127.1, "r²SCAN": 142.0, "PBEsol": 113.1, "LDA": 102.5, "HSE06": 136.4}, "polarisation_uC_per_cm2": {"r²SCAN+rVV10": 91.9, "r²SCAN": 94.9, "PBEsol": 92.1, "LDA": 89.1}, "steepest_slope_as_a_field_there_and_back_MV_per_cm": {"r²SCAN+rVV10": [12.8, 12.6], "r²SCAN": [13.7, 13.4], "PBEsol": [11.5, 11.4], "LDA": [11.1, 11.0]}, "reversed_state's_energy_meV_per_formula_unit": {"r²SCAN+rVV10": 2.1, "r²SCAN": 2.0, "PBEsol": 1.8, "LDA": 2.0}, "r²SCAN+rVV10": {"anions'_mean_travel_against_the_cations_A": 0.916, "effective_charge_of_an_anion_over_that_travel_e": -3.17, "images": {"charge_switched_uC_per_cm2": [0.0, 7.4, 16.8, 29.7, 47.0, 68.2, 91.9, 114.4, 135.5, 153.7, 166.8, 176.2, 183.8], "energy_meV_per_formula_unit": [0.0, 5.3, 20.8, 46.2, 79.8, 112.4, 126.5, 113.7, 82.3, 47.5, 22.3, 7.2, 2.1], "largest_force_left_eV_per_A": 0.03}}, "top": {"r²SCAN+rVV10": {"a_A": 3.417, "c_A": 4.647, "c_over_a": 1.36, "mean_u": 0.5001, "least_and_most_buckling_of_a_column_A": [0.0, 0.0], "volume_per_cation_site_A3": 23.49, "by_element": {"Ga": {"coordination": 3.5, "bond_A": 1.935, "bader_charge_e": 1.67}, "Sc": {"coordination": 4.4, "bond_A": 2.093, "bader_charge_e": 1.88}, "N": {"coordination": 3.8, "bond_A": 2.008, "bader_charge_e": -1.77}}, "mean_stress_in_the_plane_GPa": -12.3}, "gap_eV": {"r²SCAN+rVV10": 1.73, "HSE06": 2.51}}}}, "lowest_free_path_found": {"search": "PET-MAD relaxed 10 paths, towards 1 reversed state. The one that was kept, by its r²SCAN+rVV10 top, began as the route by the layered hexagonal structure, taken by single columns. It has 13 high summits in PET-MAD, of which r²SCAN+rVV10 refined 1.", "barrier_meV_per_formula_unit": {"r²SCAN+rVV10": 53.2, "r²SCAN": 55.0, "PBEsol": 49.4, "LDA": 46.6, "HSE06": 53.6}, "r²SCAN+rVV10": {"barrier_eV_per_cell": 2.55, "barrier_over_the_lowest_uniform_one": 0.42, "columns_at_the_top": {"under a fifth of the way": 14, "on their way": 1, "over four fifths of the way": 9}}, "top": {"r²SCAN+rVV10": {"a_A": 3.417, "c_A": 4.936, "c_over_a": 1.445, "mean_u": 0.4787, "least_and_most_buckling_of_a_column_A": [-0.51, 0.53], "volume_per_cation_site_A3": 24.95, "by_element": {"Ga": {"coordination": 3.9, "bond_A": 1.958, "bader_charge_e": 1.64}, "Sc": {"coordination": 4.1, "bond_A": 2.095, "bader_charge_e": 1.89}, "N": {"coordination": 3.9, "bond_A": 2.016, "bader_charge_e": -1.76}}, "mean_stress_in_the_plane_GPa": -2.2}, "gap_eV": {"r²SCAN+rVV10": 2.46, "HSE06": 3.27}}}, "changes": {"from": "GaN with Sc on 50% of the cation sites, as a (0001) film at 0% biaxial strain", "the barrier to uniform reversal by the layered hexagonal structure, in meV per formula unit": {"r²SCAN+rVV10": -45.8, "r²SCAN": -46.7, "PBEsol": -44.7, "LDA": -43.8, "HSE06": -46.8, "methods_agree_on_the_sign": "yes"}, "the barrier on the lowest free path found, in meV per formula unit": {"r²SCAN+rVV10": -11.5, "r²SCAN": -9.6, "PBEsol": -10.9, "LDA": -12.6, "HSE06": -9.6, "methods_agree_on_the_sign": "yes"}, "the polarisation that reverses by the layered hexagonal structure, in μC/cm²": {"r²SCAN+rVV10": -8.8, "r²SCAN": -8.0, "PBEsol": -8.9, "LDA": -10.3, "methods_agree_on_the_sign": "yes"}}, "r²SCAN+rVV10_structure_at_the_top_by_the_layered_hexagonal_structure": {"cell_A": [[10.25, 0.0, 0.0], [0.0, 11.836, 0.0], [0.0, 0.0, 9.295]], "fractional_positions": {"Ga": "0.9993 0.0081 0.9714; 0.1604 0.2451 0.9768; 0.9965 0.0033 0.4793; 0.1617 0.2494 0.4774; 0.9919 0.1772 0.7222; 0.1564 0.4152 0.7257; 0.9985 0.6663 0.2227; 0.9908 0.4961 0.4721; 0.9950 0.6587 0.7277; 0.3389 0.1699 0.2272; 0.4944 0.4132 0.2287; 0.5071 0.2507 0.4833; 0.5072 0.9188 0.2249; 0.5081 0.9209 0.7294; 0.8344 0.2502 0.9857; 0.6769 0.0012 0.4786; 0.8324 0.2502 0.4724; 0.6726 0.1676 0.7319; 0.8332 0.4155 0.7258; 0.6672 0.4962 0.9795; 0.8344 0.9096 0.2249; 0.6702 0.4975 0.4771; 0.8335 0.7458 0.4773; 0.6741 0.6645 0.7281", "Sc": "0.9992 0.1617 0.2315; 0.1609 0.4090 0.2289; 0.9940 0.4934 0.9760; 0.1590 0.7548 0.9752; 0.1639 0.9236 0.2291; 0.1534 0.7491 0.4771; 0.1640 0.9253 0.7233; 0.3379 0.0052 0.9773; 0.5043 0.2529 0.9774; 0.3441 0.0079 0.4758; 0.3311 0.1754 0.7261; 0.5095 0.4185 0.7254; 0.3289 0.4938 0.9753; 0.5038 0.7487 0.9731; 0.3317 0.6667 0.2288; 0.3295 0.4917 0.4786; 0.5080 0.7542 0.4817; 0.3293 0.6668 0.7251; 0.6771 0.0009 0.9768; 0.6665 0.1634 0.2328; 0.8245 0.4174 0.2306; 0.8368 0.7475 0.9747; 0.6677 0.6634 0.2285; 0.8384 0.9173 0.7223", "N": "0.9869 0.9934 0.2304; 0.1759 0.2369 0.2346; 0.9958 0.1672 0.4748; 0.1503 0.4124 0.4687; 0.9992 0.0187 0.7208; 0.1510 0.2568 0.7197; 0.9963 0.1694 0.9795; 0.1612 0.4029 0.9866; 0.9944 0.5074 0.2198; 0.1568 0.7511 0.2285; 0.9870 0.6563 0.4788; 0.1627 0.9257 0.4760; 0.9961 0.4959 0.7287; 0.1522 0.7497 0.7238; 0.0013 0.6613 0.9719; 0.1604 0.9290 0.9767; 0.3486 0.0075 0.2286; 0.4946 0.2538 0.2243; 0.3367 0.1816 0.4867; 0.5099 0.4120 0.4871; 0.3441 0.0000 0.7251; 0.5138 0.2470 0.7363; 0.3249 0.1755 0.9660; 0.5064 0.4225 0.9666; 0.3354 0.4934 0.2296; 0.4994 0.7588 0.2286; 0.3311 0.6666 0.4793; 0.5173 0.9249 0.4816; 0.3209 0.4924 0.7246; 0.5123 0.7519 0.7260; 0.3292 0.6667 0.9739; 0.5060 0.9177 0.9727; 0.6737 0.9889 0.2246; 0.8336 0.2499 0.2346; 0.6692 0.1652 0.4752; 0.8311 0.4132 0.4756; 0.6681 0.0066 0.7309; 0.8295 0.2540 0.7233; 0.6775 0.1700 0.9891; 0.8216 0.4090 0.9814; 0.6495 0.4931 0.2336; 0.8412 0.7507 0.2227; 0.6753 0.6608 0.4704; 0.8365 0.9123 0.4819; 0.6806 0.5057 0.7229; 0.8349 0.7417 0.7291; 0.6693 0.6549 0.9865; 0.8489 0.9186 0.9652"}}, "run_times": ["one route's r²SCAN+rVV10 relaxations and elastic bands in our DFT code, with starts and steps from PET-MAD (96 atoms): 1,143 s on 8 vCPUs (Intel Xeon).", "a search for paths with PET-MAD, and its r²SCAN+rVV10 saddles in our DFT code, 2 runs (96 atoms): 1,731 to 3,515 s each on 16 vCPUs (AMD EPYC).", "r²SCAN+rVV10 single points in our DFT code, with a search for lower electronic states and Bader charges (96 atoms): 624 s on 16 vCPUs (Intel Xeon Platinum 8488C).", "the phases, bands and saddle relaxed again in r²SCAN, in our DFT code, with steps from PET-MAD (96 atoms): 948 s on 8 vCPUs (Intel Xeon).", "r²SCAN single points in our DFT code, with a search for lower electronic states (96 atoms): 256 s on 16 vCPUs (AMD EPYC 9755).", "the phases, bands and saddle relaxed again in PBEsol, in our DFT code, with steps from PET-MAD (96 atoms): 573 s on 8 vCPUs (AMD EPYC 9755).", "PBEsol single points in our DFT code, with a search for lower electronic states (96 atoms): 85 s on 16 vCPUs (AMD EPYC 9755).", "the phases, bands and saddle relaxed again in LDA, in our DFT code, with steps from PET-MAD (96 atoms): 1,246 s on 8 vCPUs (Intel Xeon).", "LDA single points in our DFT code, with a search for lower electronic states (96 atoms): 228 s on 16 vCPUs (AMD EPYC 9755).", "HSE06 single points in our DFT code, with a search for lower electronic states (96 atoms): 45 s on one H100.", "r²SCAN+rVV10 single points in our DFT code, with a search for lower electronic states and Berry phases (96 atoms): 727 s on 16 vCPUs (Intel Xeon).", "r²SCAN single points in our DFT code, with a search for lower electronic states and Berry phases (96 atoms): 567 s on 16 vCPUs (AMD EPYC 9755).", "PBEsol single points in our DFT code, with a search for lower electronic states and Berry phases (96 atoms): 147 s on 16 vCPUs (AMD EPYC 9755).", "LDA single points in our DFT code, with a search for lower electronic states and Berry phases (96 atoms): 68 s on 16 vCPUs (AMD EPYC 9R45)."]}